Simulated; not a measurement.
{"formula": "RbFeAs2O7", "space_group": "P-1", "property": "altermagnetism and spin splitting", "method": {"name": "r²SCAN+U (U = 2.5 eV on Fe)", "program": "dft", "known_error": "Its classing of a given order agreed with a second analysis for all 137 antiferromagnets in our tests, so it is as sure as the calculated order and structure."}, "notes": ["The remaining notes are on the crystal's structure and ground state.", "In our tests on oxides, the gap in r²SCAN with a U missed measured ones by 0.5 eV on average, and was about as often too wide as too narrow.", "r²SCAN+U can choose the wrong magnetic order, or give one to a crystal that really has none."], "values": {"is_altermagnet": false, "largest_spin_moment_within_a_sphere_μB": 4.06}, "structure": {"cell": {"a": 6.437, "b": 6.524, "c": 8.366, "alpha": 96.18, "beta": 103.36, "gamma": 103.98}, "sites": [["Rb", "1a", 0, 0, 0], ["Rb", "1b", 0, 0, 0.5], ["Fe", "2i", 0.3766, 0.6894, 0.2259], ["As", "2i", 0.1763, 0.4697, 0.8111], ["As", "2i", 0.4876, 0.2456, 0.3343], ["O", "2i", 0.0845, 0.6806, 0.2754], ["O", "2i", 0.2156, 0.647, 0.9809], ["O", "2i", 0.2344, 0.6214, 0.6544], ["O", "2i", 0.3207, 0.3733, 0.226], ["O", "2i", 0.3308, 0.296, 0.8258], ["O", "2i", 0.4323, 1.0024, 0.2229], ["O", "2i", 0.461, 0.2436, 0.5274]], "relaxed_in": "r²SCAN+U (U = 2.5 eV on Fe)", "starting_structure": "a guess, made by putting other elements into another crystal's structure, and relaxing or resizing it with learned potentials"}, "ground_state": {"method": "r²SCAN+U", "program": "dft", "energy_above_hull_meV_per_atom": 0, "magnetic_order": "antiferromagnetic"}, "notes_on_the_results": {"notes": ["In the calculated order, spins are parallel out to 5.06 Å, and opposed in all of the Fe–Fe pairs at 5.26 Å and in none at 5.43 Å. The real crystal's pattern can be another.", "It isn't an altermagnet, since a translation takes one spin's atoms to the other's, which makes the two spins' bands the same at every k-point. None of the orders that were searched is one."]}}